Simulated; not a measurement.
{"formula": "KScMo2O8", "space_group": "P-3m1", "property": "dielectric response", "method": {"name": "r²SCAN perturbation theory, at 0 K", "program": "dft", "known_error": "In our tests against measurements, in r²SCAN, electronic permittivities under 5, in transition metals' compounds, were typically 10% off (4 crystals), and static ones under 20 were 4% off (85, mostly measured at room temperature)."}, "notes": ["The indices and the reflectance, at normal incidence, hold well below the gap and above the vibrations, and the polarisability is by Clausius and Mossotti's relation. A single permittivity is a mean over directions, and the single index and the reflectance follow from the mean electronic permittivity. The principal indices are listed lowest first, and the birefringence is their spread.", "Tensors have x along a and y in the plane of a and b, and a Born tensor is that of the atom at its site's listed position, with a row for each direction of the field. An element's sites are numbered in the structure's order.", "The listed frequencies are harmonic, at Γ and transverse, with each degenerate set given once. Stability away from Γ wasn't calculated.", "The remaining notes are on the crystal's structure and ground state.", "In a wide-gap oxide of Ti, V, Nb, Ta, Mo or W, the gap in r²SCAN is typically 0 to 15% below the measured edge of absorption, by our tests."], "values": {"static_permittivity": 8.34, "electronic_permittivity": 3.13, "ionic_permittivity": 5.22, "refractive_index": 1.77, "principal_refractive_indices": [1.718, 1.793, 1.793], "birefringence": 0.075, "reflectance_below_the_gap": 0.077, "electronic_polarisability_Å3_per_formula_unit": 20.6, "static_permittivity_tensor": [[9.72, 0, 0], [0, 9.72, 0], [0, 0, 5.6]], "electronic_permittivity_tensor": [[3.21, 0, 0], [0, 3.21, 0], [0, 0, 2.95]], "born_charges_e": [{"site": "K", "mean": 1.22, "tensor": [[1.24, 0, 0], [0, 1.24, 0], [0, 0, 1.17]]}, {"site": "Sc", "mean": 5.32, "tensor": [[5.61, 0, 0], [0, 5.61, 0], [0, 0, 4.74]]}, {"site": "Mo", "mean": 4.12, "tensor": [[4.34, 0, 0], [0, 4.34, 0], [0, 0, 3.68]]}, {"site": "O1", "mean": -1.25, "tensor": [[-0.64, 0, 0], [0, -0.64, 0], [0, 0, -2.47]]}, {"site": "O2", "mean": -2.04, "tensor": [[-3.16, 1.37, 1.23], [1.37, -1.59, -0.71], [0.96, -0.56, -1.39]]}], "infrared_active_frequencies_cm-1": [57, 134, 156, 254, 286, 300, 357, 382, 794, 884, 975], "permittivity_that_each_adds": [0.69, 0.25, 0.3, 2.12, 0.01, 0.29, 0.14, 0.38, 0.85, 0.2, 0.0], "other_optical_frequencies_cm-1": [51, 68, 111, 150, 153, 329, 354, 359, 795, 948, 986], "highest_polar_longitudinal_frequency_cm-1": 976}, "structure": {"cell": {"a": 5.793, "c": 7.171}, "sites": [["K", "1a", 0, 0, 0], ["Sc", "1b", 0, 0, 0.5], ["Mo", "2d", "1/3", "2/3", 0.2441], ["O", "2d", "1/3", "2/3", 0.0042], ["O", "6i", 0.1652, 0.8348, 0.3232]], "relaxed_in": "r²SCAN", "starting_structure": "a calculated one from the Materials Project"}, "ground_state": {"method": "r²SCAN", "program": "dft", "energy_above_hull_meV_per_atom": 0, "magnetic_order": "none"}, "notes_on_the_results": {"notes": ["Of the 5.22 that the ions add to the mean permittivity, 2.12 comes from the vibration at 254 cm⁻¹ (kinetic energy 70% Sc and 28% O), 0.85 from that at 794 cm⁻¹ (79% O and 21% Mo) and 0.69 from that at 57 cm⁻¹ (67% K and 28% O). The polar vibrations' mean frequency, weighted by what each adds and taken over inverse squares, is 138 cm⁻¹.", "The lowest optical vibration's kinetic energy is 100% O, and the highest one's 99% O.", "The structure's symmetry forbids piezoelectricity."]}, "run_times": {"this_property": ["r²SCAN DFPT Γ-point phonons, permittivity and Born charges with their ground state (12 atoms, 4×4×4 k-mesh, further k-points of its own for the field's response): 20 s on 16 vCPUs (AMD EPYC)."]}}